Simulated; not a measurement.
{"formula": "Ca5Ag2Zn", "space_group": "I4/mcm", "property": "Bader charges", "method": {"name": "r²SCAN, with Bader's analysis of the density", "program": "our DFT code", "known_error": "In our tests on over 100 crystals, our DFT code's and VASP's mean charges of an element differed by 0.01 e in the median, and by about 0.3 e at most, in perchlorates, where our DFT code's match a calculation with all the electrons."}, "notes": ["A Bader charge is not an oxidation state: in a salt it's usually smaller, and in an alloy it also counts how the atoms share the space.", "Our own script averages the atoms' charges, and gives any maximum of the density on a bond between two like atoms of a non-metal or metalloid to those atoms.", "Electrons between the atoms, as in an electride, count as an atom's unless the density has a maximum there."], "structure": {"cell": {"a": 8, "c": 14.774}, "sites": [["Ca", "4c", 0, 0, 0], ["Ca", "16l", 0.1688, 0.6688, 0.1453], ["Ag", "8h", 0.3755, 0.8755, 0], ["Zn", "4a", 0, 0, 0.25]], "relaxed_in": "r²SCAN", "starting_structure": "a calculated one from the Alexandria database"}, "values": {"mean_charges_e": {"Ca": 1.23, "Ag": -1.8, "Zn": -2.56}, "mean_basin_volumes_Å3": {"Ca": 18.4, "Ag": 42.1, "Zn": 60.0}}, "ground_state": {"method": "r²SCAN", "program": "our DFT code", "energy_above_hull_meV_per_atom": 0, "magnetic_order": "none"}, "run_times": {"this_property": ["Our DFT code, r²SCAN single point with Bader charges (16 atoms, 200 k-points): 84 s on 4 vCPUs (Intel Xeon)."]}}